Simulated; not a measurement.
{"formula": "C9H11Cl3N2O3", "space_group": "P-1", "property": "electric field gradients and quadrupole couplings", "method": {"name": "r²SCAN+rVV10", "program": "dft", "known_error": "In our tests on 74 crystals, 83 quadrupole couplings of various elements lay typically 10% from the measured ones, and within 25% four times in five, though small ones can be far off."}, "notes": ["The gradients are for atoms at rest. Vzz is the tensor's principal value of largest size. A coupling is the size of eQVzz/h, for the isotope's tabulated quadrupole moment Q (Stone, IAEA, INDC(NDS)-0833, 2021). A site's number counts its element's sites in the structure's order.", "Our tests had no ²H, and no ¹⁴N in a molecule. Where water or a CH₃, NH₃ or NH₄ group turns, a measured coupling is an average, and can be far smaller.", "The remaining notes are on the crystal's structure and ground state.", "In a crystal of molecules, the gap in r²SCAN+rVV10 was typically 35 to 45% narrower than by G₀W₀ in our tests."], "caution": "Some of these results are doubtful; see the notes after them.", "values": {"sites": {"C1": {"Vzz_1e21_V_per_m2": -3.56, "asymmetry": 0.05}, "C2": {"Vzz_1e21_V_per_m2": -3.23, "asymmetry": 0.04}, "C3": {"Vzz_1e21_V_per_m2": 4.16, "asymmetry": 0.65}, "C4": {"Vzz_1e21_V_per_m2": 0.83, "asymmetry": 0.26}, "C5": {"Vzz_1e21_V_per_m2": -2.78, "asymmetry": 0.46}, "C6": {"Vzz_1e21_V_per_m2": 0.91, "asymmetry": 0.18}, "C7": {"Vzz_1e21_V_per_m2": -3.15, "asymmetry": 0.62}, "C8": {"Vzz_1e21_V_per_m2": -2.77, "asymmetry": 0.81}, "C9": {"Vzz_1e21_V_per_m2": 3.55, "asymmetry": 0.15}, "H1": {"Vzz_1e21_V_per_m2": 2.81, "asymmetry": 0.03, "isotope": "2H", "quadrupole_coupling_size_MHz": 0.195, "highest_NQR_line_MHz": 0.147}, "H2": {"Vzz_1e21_V_per_m2": 2.75, "asymmetry": 0.04, "isotope": "2H", "quadrupole_coupling_size_MHz": 0.19, "highest_NQR_line_MHz": 0.144}, "H3": {"Vzz_1e21_V_per_m2": 2.59, "asymmetry": 0.07, "isotope": "2H", "quadrupole_coupling_size_MHz": 0.179, "highest_NQR_line_MHz": 0.137}, "H4": {"Vzz_1e21_V_per_m2": 2.99, "asymmetry": 0.22, "isotope": "2H", "quadrupole_coupling_size_MHz": 0.207, "highest_NQR_line_MHz": 0.166}, "H5": {"Vzz_1e21_V_per_m2": 2.81, "asymmetry": 0.02, "isotope": "2H", "quadrupole_coupling_size_MHz": 0.194, "highest_NQR_line_MHz": 0.147}, "H6": {"Vzz_1e21_V_per_m2": 2.79, "asymmetry": 0.03, "isotope": "2H", "quadrupole_coupling_size_MHz": 0.193, "highest_NQR_line_MHz": 0.146}, "H7": {"Vzz_1e21_V_per_m2": 2.83, "asymmetry": 0.03, "isotope": "2H", "quadrupole_coupling_size_MHz": 0.196, "highest_NQR_line_MHz": 0.148}, "H8": {"Vzz_1e21_V_per_m2": 2.79, "asymmetry": 0.02, "isotope": "2H", "quadrupole_coupling_size_MHz": 0.193, "highest_NQR_line_MHz": 0.146}, "H9": {"Vzz_1e21_V_per_m2": 2.56, "asymmetry": 0.06, "isotope": "2H", "quadrupole_coupling_size_MHz": 0.177, "highest_NQR_line_MHz": 0.136}, "H10": {"Vzz_1e21_V_per_m2": 2.65, "asymmetry": 0.05, "isotope": "2H", "quadrupole_coupling_size_MHz": 0.183, "highest_NQR_line_MHz": 0.14}, "H11": {"Vzz_1e21_V_per_m2": 2.45, "asymmetry": 0.21, "isotope": "2H", "quadrupole_coupling_size_MHz": 0.169, "highest_NQR_line_MHz": 0.136}, "O1": {"Vzz_1e21_V_per_m2": 16.9, "asymmetry": 0.53, "isotope": "17O", "quadrupole_coupling_size_MHz": 10.5, "highest_NQR_line_MHz": 2.99}, "O2": {"Vzz_1e21_V_per_m2": -11.1, "asymmetry": 0.72, "isotope": "17O", "quadrupole_coupling_size_MHz": 6.85, "highest_NQR_line_MHz": 1.9}, "O3": {"Vzz_1e21_V_per_m2": 13.5, "asymmetry": 0.43, "isotope": "17O", "quadrupole_coupling_size_MHz": 8.34, "highest_NQR_line_MHz": 2.42}, "N1": {"Vzz_1e21_V_per_m2": -6.74, "asymmetry": 0.64, "isotope": "14N", "quadrupole_coupling_size_MHz": 3.33, "highest_NQR_line_MHz": 3.03}, "N2": {"Vzz_1e21_V_per_m2": -6.7, "asymmetry": 0.4, "isotope": "14N", "quadrupole_coupling_size_MHz": 3.31, "highest_NQR_line_MHz": 2.81}, "Cl1": {"Vzz_1e21_V_per_m2": 39.2, "asymmetry": 0.02, "Vzz_axis": "towards a neighbouring C", "isotope": "35Cl", "quadrupole_coupling_size_MHz": 77.4, "highest_NQR_line_MHz": 38.7}, "Cl2": {"Vzz_1e21_V_per_m2": 39.1, "asymmetry": 0.03, "Vzz_axis": "along c (towards a neighbouring C)", "isotope": "35Cl", "quadrupole_coupling_size_MHz": 77.3, "highest_NQR_line_MHz": 38.7}, "Cl3": {"Vzz_1e21_V_per_m2": 39.0, "asymmetry": 0.02, "Vzz_axis": "towards a neighbouring C", "isotope": "35Cl", "quadrupole_coupling_size_MHz": 77.1, "highest_NQR_line_MHz": 38.5}}}, "structure": {"cell": {"a": 8.081, "b": 8.478, "c": 9.45, "alpha": 102.07, "beta": 103.94, "gamma": 95.38}, "sites": [["C", "2i", 0.1521, 0.0649, 0.385], ["C", "2i", 0.1854, 0.2761, 0.9695], ["C", "2i", 0.2485, 0.119, 0.9968], ["C", "2i", 0.2722, 0.5167, 0.4939], ["C", "2i", 0.2715, 0.975, 0.3341], ["C", "2i", 0.2976, 0.7142, 0.74], ["C", "2i", 0.3181, 0.9964, 0.2025], ["C", "2i", 0.3374, 0.8531, 0.4052], ["C", "2i", 0.3473, 0.6869, 0.5923], ["H", "2i", 0.1321, 0.4961, 0.4732], ["H", "2i", 0.1576, 0.7032, 0.7186], ["H", "2i", 0.1622, 0.0162, 0.9138], ["H", "2i", 0.177, 0.8556, 0.5386], ["H", "2i", 0.3027, 0.4987, 0.3859], ["H", "2i", 0.3244, 0.4254, 0.5506], ["H", "2i", 0.341, 0.6226, 0.7998], ["H", "2i", 0.355, 0.8347, 0.8119], ["H", "2i", 0.3796, 0.1197, 0.9852], ["H", "2i", 0.4877, 0.7039, 0.6136], ["H", "2i", 0.4731, 0.8167, 0.2708], ["O", "2i", 0.2398, 0.1103, 0.1436], ["O", "2i", 0.418, 0.9191, 0.1452], ["O", "2i", 0.4563, 0.7761, 0.36], ["N", "2i", 0.0528, 0.1389, 0.4278], ["N", "2i", 0.2853, 0.814, 0.5169], ["Cl", "2i", 0.0214, 0.7134, -0.003], ["Cl", "2i", 0.1719, 0.274, 0.7784], ["Cl", "2i", 0.3308, 0.4496, 0.0894]], "relaxed_in": "r²SCAN+rVV10", "starting_structure": "a measured one from the Crystallography Open Database"}, "ground_state": {"method": "r²SCAN+rVV10", "program": "dft", "energy_above_hull_meV_per_atom": 299, "magnetic_order": "none"}, "notes_on_the_results": {"notes": ["By Löwdin's projections, Cl1's p orbital along the axis of Vzz holds 1.23 electrons, and the two across it 1.94 each on average; Cl2's p orbital along the axis of Vzz holds 1.22 electrons, and the two across it 1.94 each on average; Cl3's p orbital along the axis of Vzz holds 1.23 electrons, and the two across it 1.94 each on average. These counts move charge from anions to cations, so they compare only between sites with like neighbours, and to about 0.03 electron. In our tests such counts followed large changes of a gradient, but not always those of about 10%.", "Where the asymmetry is near 1, Vzz's sign and axis say little.", "The remaining notes are on the crystal's structure and ground state.", "Its volume ends 9% smaller than in the measured structure from which it began. The calculation leaves out thermal and zero-point expansion."]}, "run_times": {"this_property": ["r²SCAN+rVV10 single point with electric field gradients (56 atoms, 80 k-points): 27 s on 16 vCPUs (Intel Xeon).", "r²SCAN+rVV10 single point (56 atoms, 80 k-points): 54 s on 16 vCPUs (Intel Xeon).", "Together these used 22 vCPU-minutes."]}}